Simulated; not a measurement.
{"formula": "C5H8Cl3MnNO", "space_group": "P2_1/c", "property": "effective masses", "method": {"name": "r²SCAN+rVV10 without spin–orbit coupling or phonons, as the bare bands' conductivity masses, averaged over each edge's carriers at 300 K", "program": "The DFT code and BoltzTraP2 26.3.1"}, "notes": ["A carrier's mass is the harmonic mean over directions.", "The distance to the next band is the least at one k-point, among the states within 0.1 eV of the edge.", "The moments are held in their order, which a real crystal may have lost at 300 K. Another order, even of nearly the same energy, can halve or double a heavy mass.", "Values are capped at 50 mₑ. A heavier mass is only rough, and the interpolation's noise can make it far too light.", "The remaining notes are on the crystal's structure and ground state.", "Without a U, the gap in r²SCAN+rVV10 of a compound with moments on an open d shell can be several times too narrow.", "r²SCAN+rVV10 can choose the wrong magnetic order, or give one to a crystal that really has none."], "caution": "Some of these results are doubtful; see the notes after them.", "structure": {"cell": {"a": 11.283, "b": 7.145, "c": 14.076, "beta": 126.12}, "sites": [["N", "4e", 0.1485, 0.1325, 0.2549], ["H", "4e", -0.0012, 0.6314, 0.426], ["H", "4e", 0.0896, 0.1333, 0.4593], ["H", "4e", 0.1706, 0.636, 0.2222], ["H", "4e", 0.2165, 0.636, 0.4195], ["H", "4e", 0.233, 0.1303, 0.2464], ["H", "4e", 0.2934, 0.1311, 0.4366], ["H", "4e", 0.4244, 0.0001, 0.8702], ["H", "4e", 0.4835, 0.1955, 0.9306], ["Mn", "4e", 0.4998, 0.6609, 0.7602], ["C", "4e", 0.0113, 0.1325, 0.1553], ["C", "4e", 0.0641, 0.1338, 0.3723], ["C", "4e", 0.0795, 0.6342, 0.2288], ["C", "4e", 0.1064, 0.6338, 0.3389], ["C", "4e", 0.1787, 0.133, 0.3624], ["O", "4e", 0.4262, 0.1332, 0.8539], ["Cl", "4e", 0.3032, 0.0872, 0.1304], ["Cl", "4e", 0.3207, 0.5962, 0.1229], ["Cl", "4e", 0.4274, 0.6968, 0.8946]], "relaxed_in": "r²SCAN+rVV10", "starting_structure": "a measured one from the Crystallography Open Database"}, "values": {"electron_mass_mₑ": 16, "electron_masses_by_direction_mₑ": {"along b": 5.9, "at 5° from the normal to the ab plane": "over 50", "at 5° from a": "over 50"}, "electron_density_of_states_mass_mₑ": 13, "effective_density_of_conduction_states_at_300_K_per_cm3": 1.2e+21, "conduction_bottom_at": "Γ", "distance_to_the_next_conduction_band_of_its_spin_eV": 0.0, "hole_mass_mₑ": 6.1, "hole_masses_by_direction_mₑ": {"along b": 2.1, "at 14° from the normal to the ab plane": 47, "at 14° from a": "over 50"}, "hole_density_of_states_mass_mₑ": 9.0, "effective_density_of_valence_states_at_300_K_per_cm3": 6.8e+20, "valence_top_at": "Γ", "distance_to_the_next_valence_band_of_its_spin_eV": 0.0}, "ground_state": {"method": "r²SCAN+rVV10", "program": "dft", "energy_above_hull_meV_per_atom": 130, "magnetic_order": "antiferromagnetic"}, "notes_on_the_results": {"notes": ["Electrons, whose edge lies at Γ: 5.88 mₑ along b, 59 at 5° from the normal to the ab plane and 170 at 5° from a, with a harmonic mean of 15.6. Their density-of-states mass, with all bands and valleys, is 13.3 mₑ. At the edge's own wavevector, the next band of its spin lies 0.01 eV higher. Among the states within 0.1 eV of the edge, that vertical distance falls to zero.", "Holes, whose edge lies at Γ: 2.12 mₑ along b, 46.6 at 14° from the normal to the ab plane and 1400 at 14° from a, with a harmonic mean of 6.07. Their density-of-states mass, with all bands and valleys, is 9.02 mₑ. Two bands of one spin meet at the edge, to within 5 meV.", "The gap of these bands, 1.83 eV, is well under HSE06's, 3.21, so their edges may be other states than the real ones, or have other shapes."], "on_the_method": {"known_error": "We have no test on magnets or on bands as narrow as its electrons' and holes', whose masses depend strongly on the functional, and whose real carriers often hop as small polarons."}}, "run_times": {"this_property": ["r²SCAN+rVV10 single point with band energies, 6 runs (76 atoms, 50 k-points, spin-polarised): from 42 s (bands at 2 k-points) to 4.2 min (bands at 320 k-points) on 16 vCPUs (AMD EPYC), summing to 15 min.", "BoltzTraP2, band interpolation and Boltzmann transport (76 atoms, 16 bands, 438 irreducible k-points): 4 s on 4 vCPUs (AMD EPYC).", "Together these used 4.0 vCPU-hours."]}}